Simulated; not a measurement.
{"formula": "Al2O3", "space_group": "R-3c", "property": "the electronic and static permittivities, Born charges and optical vibrations at Γ", "method": {"name": "the dielectric response, starting from the crystal as relaxed in RPBE", "program": "our DFT code", "run_in": "RPBE", "as_run": ["Our DFT code calculated the response to a field and the vibrations at Γ by perturbation theory in RPBE, for the relaxed crystal."], "by_quantity": ["birefringence: RPBE, of the electrons alone, at long wavelengths; in size", "refractive index: RPBE, of the electrons alone, at long wavelengths"], "in_general": "Perturbation theory gives the electronic permittivity and, except in most magnets, the Born charges. Where it can't take the ground state's functional, another stands in. Harmonic vibrations give the ions' part. Against measurements, r²SCAN's electronic permittivity was typically 5% off (HSE06's 2%), at worst 31% high or 66% low, and the top frequency 3%. Across 120 crystals, r²SCAN's static permittivity was typically 4% off below 20, and 21% above. Our DFT code gives the electrons' response and force constants. A repeat uses VASP. Our own scripts take slopes where runs give only forces or Berry phases, impose symmetry and sum rules, find the modes, and apply Gonze and Lee's formulas."}, "notes": ["Our DFT code calculated the response to a field and the vibrations at Γ by perturbation theory in RPBE, for the relaxed crystal."], "values": {"electronic_permittivity": 3.28, "static_permittivity": 11.4, "refractive_index": 1.812, "birefringence": 0.008, "lowest_optical_vibration_at_Γ_in_cm⁻¹": 275, "highest_vibration_at_Γ_without_the_longitudinal_shift_in_cm⁻¹": 705, "highest_vibration_at_Γ_with_the_longitudinal_shift_in_cm⁻¹": 848}, "structure": {"cell": {"a": 4.843, "c": 13.226}, "sites": [["Al", "12c", 0, 0, 0.1479], ["O", "18e", 0.3063, 0, 0.25]], "relaxed_in": "RPBE", "starting_structure": "a measured one from the Crystallography Open Database"}, "notes_on_the_results": {"notes": ["Electronic permittivity ε∞, with the ions held: 3.29 in the plane of a and b and 3.26 along c, with a mean of 3.28. Well below the gap and above the vibrations, the mean gives a refractive index of 1.812, and the birefringence is 0.008, with the lower index for a field along c.", "Born charges in e, as means over directions: Al +3.00, O −2.00 (principal values −2.28, −2.11 and −1.61).", "Static permittivity, with the ions free and the cell held: 10.5 in the plane of a and b and 13.1 along c, with a mean of 11.4. Of the 8.09 that the ions add to the mean, 2.70 comes from the vibration at 365 cm⁻¹ (kinetic energy 62% O and 38% Al), 2.35 from that at 521 cm⁻¹ (72% O and 28% Al) and 2.29 from that at 404 cm⁻¹ (60% O and 40% Al). The lowest vibration that adds 0.1 or more is at 354 cm⁻¹ (74% Al and 26% O), and adds 0.11. The polar vibrations' mean frequency, weighted by what each adds and taken over inverse squares, is 420 cm⁻¹.", "Optical vibrations at Γ, without the longitudinal shift, run from 275 to 705 cm⁻¹, and number 27. The lowest one's kinetic energy is 98% Al, and the highest one's 99% O. With the field that a long polar wave brings, the highest frequency in any direction is 848 cm⁻¹, and that vibration's kinetic energy is 54% O and 46% Al."]}, "run_times": {"this_calculation": ["Our DFT code, RPBE DFPT Γ-point phonons, permittivity and Born charges with their ground state (10 atoms, 100 k-points, 144-point k-mesh for the field's response in a reduced basis): 3.0 min on 4 vCPUs (Intel Xeon)."]}}